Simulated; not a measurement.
{"formula": "Ca2MgAuN", "space_group": "P4/mmm", "property": "orbital make-up of the electronic states", "method": {"name": "r²SCAN, with Löwdin's projections of the states", "program": "our DFT code", "known_error": "In our tests on 61 crystals, our DFT code and VASP agreed within 0.05 eV on a centre and 1 point on a share nine times in ten, but another choice of orbitals often changes a share by 10 to 60% of itself, and typically moves a centre by 0.1 eV, or by 0.3 for an early metal's d and 0.7 for a metal's p."}, "notes": ["Our DFT code projects the states on free atoms' orbitals, made orthogonal by Löwdin's method, and our own script averages over energy, so counts and shares are approximate.", "A shell's centre is the mean energy of the middle 80% of its filled states, over all its element's atoms, and its marks are the means around their 10% and 90% points. Its count includes its share of the bonds, so a formally empty shell has one too.", "What a shell has below the lowest energy that is counted, as in the 2s bands of N, O and F, is left out, so its count can be short.", "Energies are from the Fermi level, and states are counted down to −12 eV. A shell may have gaps between its marks, so its centre is a mean and needn't be a level. Weight in a distant band can pull a mark far out, and the centre too.", "Densities of states are of both spins, and are converged to about 5%, except beside narrow peaks and in dips. Those at the Fermi level are averaged over about 0.1 eV, so beside a steep edge they take in its tail.", "The empty d shell of Ca is projected on for the shares, and not for the counts.", "The d shell of Ca is wide enough to take in part of the neighbours' states, so its weight at the Fermi level can be too high.", "These states are calculated without spin–orbit coupling, which would split Au 5d."], "caution": "Some of these results are doubtful; see the notes after them.", "structure": {"cell": {"a": 4.867, "c": 4.187}, "sites": [["Ca", "2e", 0, 0.5, 0.5], ["Mg", "1a", 0, 0, 0], ["Au", "1c", 0.5, 0.5, 0], ["N", "1b", 0, 0, 0.5]], "relaxed_in": "r²SCAN", "starting_structure": "a calculated one from the Alexandria database"}, "values": {"filled_shells": {"Au 5d": {"electrons_per_atom": 9.9, "centre_eV": -4.6, "lower_mark_eV": -4.8, "upper_mark_eV": -4.3}, "N 2p": {"electrons_per_atom": 4.9, "centre_eV": -2.7, "lower_mark_eV": -4.1, "upper_mark_eV": -1.7}}, "states_at_the_fermi_level_per_eV_per_atom": 0.48, "mean_states_per_eV_per_atom_in_ranges_from_the_fermi_level": {"−1.5 to 0 eV": 0.26, "−0.3 to 0 eV": 0.55, "0 to 0.3 eV": 0.44, "0 to 1.5 eV": 0.43}, "shares_at_the_fermi_level_percent": {"Ca 3d": 38, "N 2p": 8, "Au 5d": 1, "the rest": 53}, "states_at_the_fermi_level_per_eV_per_atom_of_its_element": {"Ca 3d": 0.46, "Au 5d": 0.026, "N 2p": 0.19}}, "ground_state": {"method": "r²SCAN", "program": "our DFT code", "energy_above_hull_meV_per_atom": 87, "magnetic_order": "none"}, "notes_on_the_results": {"notes": ["Within 1.5 eV of the Fermi level the density of states, per eV and atom and averaged over about 0.1 eV, is highest (0.58) at −0.20 eV. It stays above half of that from −0.58 to +1.48 eV. Within 1.5 eV of the Fermi level it is lowest (0.031) at the lower end of that range.", "The rest of the states lies in shells that aren't named, such as most elements' outer s, or in no orbital, as between the atoms. At the Fermi level it is so large that the named shells are a poor description. Most metals' empty p shells aren't projected on, so their neighbours' counts and shares take in part of that weight.", "The remaining notes are on the crystal's structure and ground state.", "Spin–orbit coupling takes the ground state's density of states at the Fermi level from 0.48 to 0.34 per eV per atom."]}, "run_times": {"this_property": ["Our DFT code, r²SCAN single point with density of states, 2 runs (5 atoms, 441 k-points, 3,136-point k-mesh for the density of states): 18 to 19 s each on 4 vCPUs (AMD EPYC).", "Of these, the runs added for the analysis of the shells (methods run: r²SCAN) used 72 vCPU-seconds.", "Of these, the runs added for the analysis of the Fermi level (methods run: r²SCAN) used 76 vCPU-seconds.", "A calculation may also rest on runs that weren't added for it."]}}